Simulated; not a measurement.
{"formula": "Mg3HfCu8", "space_group": "P3m1", "property": "orbital make-up of the electronic states", "method": {"name": "r²SCAN, with Löwdin's projections of the states", "program": "our DFT code", "known_error": "In our tests on 61 crystals, our DFT code and VASP agreed within 0.05 eV on a centre and 1 point on a share nine times in ten, but another choice of orbitals often changes a share by 10 to 60% of itself, and typically moves a centre by 0.1 eV, or by 0.3 for an early metal's d and 0.7 for a metal's p."}, "notes": ["Our DFT code projects the states on free atoms' orbitals, made orthogonal by Löwdin's method, and our own script averages over energy, so counts and shares are approximate.", "A shell's centre is the mean energy of the middle 80% of its filled states, over all its element's atoms, and its marks are the means around their 10% and 90% points. Its count includes its share of the bonds, so a formally empty shell has one too.", "Energies are from the Fermi level, and states are counted down to −12 eV, or −17 for Hf 5d. A shell may have gaps between its marks, so its centre is a mean and needn't be a level. Weight in a distant band can pull a mark far out, and the centre too.", "Densities of states are of both spins, and are converged to about 5%, except beside narrow peaks and in dips. Those at the Fermi level are averaged over about 0.1 eV, so beside a steep edge they take in its tail.", "These states are calculated without spin–orbit coupling, which would split Hf 5d."], "caution": "Some of these results are doubtful; see the notes after them.", "values": {"filled_shells": {"Hf 5d": {"electrons_per_atom": 3.5, "centre_eV": -2.45, "lower_mark_eV": -5.2, "upper_mark_eV": -0.3}, "Cu 3d": {"electrons_per_atom": 9.8, "centre_eV": -3.25, "lower_mark_eV": -4.5, "upper_mark_eV": -2.1}}, "states_at_the_fermi_level_per_eV_per_atom": 0.5, "mean_states_per_eV_per_atom_in_ranges_from_the_fermi_level": {"−1.5 to 0 eV": 0.43, "−0.3 to 0 eV": 0.5, "0 to 0.3 eV": 0.34, "0 to 1.5 eV": 0.37}, "shares_at_the_fermi_level_percent": {"Hf 5d": 22, "Cu 3d": 16, "the rest": 62}, "states_at_the_fermi_level_per_eV_per_atom_of_its_element": {"Hf 5d": 1.31, "Cu 3d": 0.12}}, "structure": {"cell": {"a": 4.936, "c": 7.996}, "sites": [["Mg", "1a", 0, 0, 0], ["Mg", "1a", 0, 0, 0.3718], ["Mg", "1b", "1/3", "2/3", 0.4831], ["Hf", "1b", "1/3", "2/3", 0.865], ["Cu", "1c", "2/3", "1/3", 0.4327], ["Cu", "1c", "2/3", "1/3", 0.9306], ["Cu", "3d", 0.4981, 0.5019, 0.1783], ["Cu", "3d", 0.8361, 0.1639, 0.6822]], "relaxed_in": "r²SCAN", "starting_structure": "a calculated one from the Alexandria database"}, "ground_state": {"method": "r²SCAN", "program": "our DFT code", "energy_above_hull_meV_per_atom": 4, "magnetic_order": "none"}, "notes_on_the_results": {"notes": ["Within 1.5 eV of the Fermi level the density of states, per eV and atom and averaged over about 0.1 eV, is highest (0.57) at the upper end of that range. Within 1.5 eV of the Fermi level it is lowest (0.22) at +0.30 eV.", "The rest of the states lies in shells that aren't named, such as most elements' outer s, or in no orbital, as between the atoms. At the Fermi level it is so large that the named shells are a poor description. Most metals' empty p shells aren't projected on, so their neighbours' counts and shares take in part of that weight."]}, "run_times": {"this_property": ["Our DFT code, r²SCAN single point with density of states (12 atoms, 320 k-points, 2,025-point k-mesh for the density of states): 43 s on 16 vCPUs (AMD EPYC)."]}}